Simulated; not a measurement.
{"formula": "Rb2Se2", "space_group": "P-62m", "property": "refractive index and optical absorption", "method": {"name": "r²SCAN+rVV10 by independent particles, moved to HSE06's gap, without excitons, local fields, phonons or spin–orbit coupling", "program": "dft", "known_error": "In our tests on 54 crystals with direct gaps over 1.2 eV, it missed the refractive index measured below the gap by 3% on average, while Abbe numbers were about a quarter too high, and absorption near the edge was often only half the measured."}, "notes": ["Local fields, which are strong in a molecule or a molecular ion, would lower the index most along its bonds, and can halve the birefringence.", "The onsets share the error of HSE06's gap. In our tests on 150 semiconductors to which it gave 1 to 4 eV, HSE06 missed the measured gap by 0.3 eV on average, and was up to about 1 eV too narrow in ionic ones.", "The remaining notes are on the crystal's structure and ground state.", "A real form can lie above another if it is made at high pressure or temperature. DFT can also misrank two forms, as r²SCAN puts rutile above anatase, and hcp Co above bcc.", "The gap in r²SCAN+rVV10 is typically 20 to 30% too narrow, by our tests."], "caution": "Some of these results are doubtful; see the notes after them.", "values": {"refractive_index_at_long_wavelengths": 1.88, "electronic_permittivity": 3.53, "refractive_index_at_589_nm": 1.96, "refractive_index_at_589_nm_by_polarisation": {"across c": 1.83, "along c": 2.2}, "birefringence_at_long_wavelengths": 0.323, "birefringence_at_589_nm": 0.376, "abbe_number": null, "onset_of_direct_absorption_at_1_per_μm_eV": 3.92, "onset_above_band_gap_eV": 2.04, "onset_of_direct_absorption_at_10_per_μm_eV": 4.58, "direct_absorption_at_589_nm_per_μm": 0, "efficiency_of_an_ideal_solar_cell_0.5_μm_thick_by_direct_absorption_percent": 6.6}, "structure": {"cell": {"a": 9.272, "c": 6.145}, "sites": [["Rb", "3f", 0.3134, 0, 0], ["Rb", "3g", 0.6479, 0, 0.5], ["Se", "2e", 0, 0, 0.3045], ["Se", "4h", "1/3", "2/3", 0.1969]], "relaxed_in": "r²SCAN+rVV10", "starting_structure": "a calculated one from the Materials Project"}, "ground_state": {"method": "r²SCAN+rVV10", "program": "dft", "energy_above_hull_meV_per_atom": 14, "magnetic_order": "none"}, "notes_on_the_results": {"notes": ["Every transition is moved up by 0.70 eV, which makes the least direct gap 2.20 eV, as in HSE06. The band gap in HSE06 is 1.87 eV, and without phonons nothing is absorbed between the two.", "The transition across r²SCAN+rVV10's least direct gap, at A, is weak: its Kane energy 2|p|²/m is 0.09 eV, as a mean over polarisations (0.13 across c and 0.00 along c). That is summed over the 2 transitions within about 0.03 eV of the lowest. The first transition at that point whose mean Kane energy is 1 eV or more lies 2.38 eV higher.", "Direct absorption that is under 1 per μm, but can still matter in a thick piece, begins at the least direct gap of 2.20 eV.", "Some polarisation reaches 1 per μm at 2.57 eV, and each has done so by 3.68 eV. But they don't all reach it at once until 4.06 eV. By axis, it is first reached at 2.57 eV across c and 3.68 eV along c.", "Up to 9 eV, the mean ε₂, smoothed, has peaks of 6.5 at 5.0 eV and 6.1 at 7.1 eV.", "The mean index rises by 0.0595 from 656 to 486 nm, for an Abbe number of 16.2, which doesn't count, since the crystal absorbs at or near those wavelengths.", "Sunlight (AM1.5G) offers 17.6 mA/cm² above the band gap of 1.87 eV, of which a film 500 nm thick on a mirror, with no reflection at its front, absorbs 4.7 by direct transitions. With only the radiative loss of a perfect absorber with that gap, a film's efficiency would be 6.6%. With so indirect a gap a real film also absorbs with a phonon's help, as silicon does, and could be far more efficient.", "Spin–orbit coupling, which is left out, narrows the least direct gap by 0.11 eV, and may move the onsets by as much. The absorption at 589 nm could then be much stronger.", "The remaining notes are on the crystal's structure and ground state.", "The crystal lies 14 meV per atom above another structure of this formula, one built by analogy with a form of RbTe, in space group Pbam."]}, "run_times": {"this_property": ["HSE06 single point with band energies (12 atoms, 45 k-points, bands at 4 k-points): 46 s on 16 vCPUs (AMD EPYC).", "r²SCAN+rVV10 single point with independent-particle optics, 2 runs (12 atoms, 45 k-points): 40 s (1 k-point for the optics, 22 empty bands) and 9.5 min (77 empty bands) on 4 vCPUs (AMD EPYC).", "Together these used 53 vCPU-minutes."]}}